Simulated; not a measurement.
{"formula": "Y3RuO7", "space_group": "Amm2", "property": "altermagnetism and spin splitting", "method": {"name": "r²SCAN", "program": "dft", "known_error": "Its classing of a given order agreed with a second analysis for all 137 antiferromagnets in our tests, and r²SCAN overstated the largest splitting by 40% in the one metal that we set against photoemission (Yang et al., arXiv:2405.12575)."}, "notes": ["These values belong to the calculated collinear order, which may well not be the real one, and another order would have others.", "A mean splitting is over a k-mesh with points where symmetry allows no splitting, which in our tests made it typically 5% too low, and can hide most of a small one.", "The remaining notes are on the crystal's structure and ground state.", "r²SCAN can choose the wrong magnetic order, or give one to a crystal that really has none."], "caution": "The crystal's structure or ground state is in some doubt; see the notes after the results.", "values": {"is_altermagnet": true, "largest_spin_moment_within_a_sphere_μB": 1.52, "wave_type": "d", "mean_splitting_in_the_top_1_eV_of_filled_states_eV": 0.016, "mean_splitting_in_the_bottom_1_eV_of_empty_states_eV": 0.007, "largest_splitting_in_those_filled_states_eV": 0.165, "is_clearly_below_other_sorts_of_order": false, "best_other_order_less_best_altermagnet_meV_per_magnetic_atom": -0.5}, "structure": {"cell": {"a": 7.319, "b": 10.437, "c": 7.344}, "sites": [["Y", "4c", 0.2477, 0, 0], ["Y", "4d", 0, 0.2228, 0.3244], ["Y", "4e", 0.5, 0.2297, 0.7377], ["Ru", "4c", 0.2514, 0, 0.5339], ["O", "2a", 0, 0, 0.4536], ["O", "2b", 0.5, 0, 0.6233], ["O", "4d", 0, 0.1344, 0.0525], ["O", "4e", 0.5, 0.1326, 0.0079], ["O", "8f", 0.2139, 0.1274, 0.7287], ["O", "8f", 0.289, 0.1305, 0.3552]], "relaxed_in": "r²SCAN", "starting_structure": "a guess, made by putting other elements into another crystal's structure, and relaxing or resizing it with learned potentials"}, "ground_state": {"method": "r²SCAN", "program": "dft", "energy_above_hull_meV_per_atom": 0, "magnetic_order": "antiferromagnetic"}, "notes_on_the_results": {"notes": ["In the calculated order, spins are opposed in all of the Ru–Ru pairs at 3.64 Å and in all at 3.68 Å. The real crystal's pattern can be another.", "It is an altermagnet, of d-wave type. No translation or inversion takes one spin's atoms to the other's, but a twofold rotation does. So the two spins' bands are split, with a sign that changes across two surfaces through Γ. Of the orders that were searched, the best that isn't an altermagnet lies within 0.5 meV per Ru of it, which is too close to rank. Some planes of its magnetic atoms lie 6.0 Å apart, and with the spins reversed in every other period across those it would be no altermagnet. With no atom moved, that order lies within 0.5 meV per Ru of it, which is too close to rank. The energy that is given for the best other order counts that one too.", "The splittings leave out spin–orbit coupling, and are between each band and the same band of the other spin at its k-point. The largest splitting found in the top 1 eV of the filled states is 0.16 eV, between −1.09 and −0.92 eV from the valence top, at a point near k = (0.25, 0, 0.5). Bands are paired in order of energy, which understates a splitting where they cross. Here k is in the reciprocal axes of the conventional cell.", "Its class and wave type belong to the distorted crystal, and can be others in space group Cmcm, with which the relaxation began.", "The remaining notes are on the crystal's structure and ground state.", "The crystal's relaxation began in space group Cmcm with 22 atoms in the primitive cell, and didn't keep that symmetry.", "Without a U, the gap in r²SCAN of a compound with moments on an open d shell can be several times too narrow.", "The ground state leaves out spin–orbit coupling, which is strong on Ru, and can change or remove the moments, and with them the order and any gap."]}, "run_times": {"this_property": ["r²SCAN single point, 2 runs (spin-polarised): 29 s (44 atoms, 24 k-points) and 53 s (88 atoms, 12 k-points) on 16 vCPUs (AMD EPYC)."]}}